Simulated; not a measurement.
{"formula": "Cs2S", "space_group": "Pnma", "property": "band gap", "method": {"name": "HSE06, without phonons or spin–orbit coupling, but for the values that name the coupling", "program": "dft", "known_error": "In our tests on 150 semiconductors to which it gave 1 to 4 eV, HSE06 missed the measured gap by 0.3 eV on average, and was up to about 1 eV too narrow in ionic ones."}, "notes": ["HSE06's band edges were sought on its k-mesh, at points where the ground state's bands lie at or near their edges, and where its own levels pointed to a narrower gap. So a place that symmetry doesn't fix is usually taken from those bands, and is only rough.", "Coordinates of k are in the reciprocal axes of the conventional cell."], "values": {"band_gap_eV": 3.26, "gap_type": "indirect", "valence_top_at": "near k = (0, 0.43, 0)", "conduction_bottom_at": "Γ", "least_direct_gap_eV": 3.3, "least_direct_gap_at": "Γ", "band_gap_with_spin_orbit_eV": 3.26}, "structure": {"cell": {"a": 8.416, "b": 5.356, "c": 10.377}, "sites": [["Cs", "4c", 0.0268, 0.25, 0.1769], ["Cs", "4c", 0.1495, 0.25, 0.5731], ["S", "4c", 0.2419, 0.25, 0.8897]], "relaxed_in": "r²SCAN+rVV10", "starting_structure": "a measured one from the Crystallography Open Database"}, "ground_state": {"method": "r²SCAN+rVV10", "program": "dft", "energy_above_hull_meV_per_atom": 0, "band_gap_eV": 2.79, "magnetic_order": "none"}, "notes_on_the_results": {"notes": ["Spin–orbit coupling doesn't change the gap in r²SCAN on this structure, and so is taken not to change HSE06's."]}, "run_times": {"this_property": ["HSE06 single point with band energies (12 atoms, 45 k-points, bands at 8 k-points): 22 s on 32 vCPUs (AMD EPYC).", "r²SCAN single point, 2 runs (12 atoms): 10 s (24 k-points) and 14 s (90 k-points) on 4 vCPUs (AMD EPYC).", "r²SCAN single point with band energies (12 atoms, 24 k-points, bands at 59 k-points): 10 s on 16 vCPUs (AMD EPYC).", "r²SCAN single point with band energies, 2 runs (12 atoms, 24 k-points): 9 s (bands at 7 k-points) and 13 s (bands at 14 k-points) on 4 vCPUs (AMD EPYC).", "r²SCAN+SOC single point with band energies (12 atoms, 24 k-points, with a search for the band edges over many further k-points): 16 s on 16 vCPUs (AMD EPYC).", "Together these used 22 vCPU-minutes.", "Of these, the runs added for a study of the band edges with spin–orbit coupling (methods run: r²SCAN, r²SCAN+SOC) used 10 vCPU-minutes.", "A calculation may also rest on runs that weren't added for it."]}}